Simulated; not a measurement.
{"formula": "InAlTe3", "space_group": "Cc", "property": "point defect", "of": {"defect": "interstitial Te"}, "method": {"name": "HSE06 supercell at one k-point, with the atoms held where r²SCAN+rVV10 left them after a search in PBEsol, and corrected for its size", "program": "VASP 6.6.1, with our DFT code for the band gap and the permittivities, and pydefect 0.10.1 for the correction"}, "notes": ["Charges from +2 to −2 were calculated, in a supercell of 50 atoms whose images lie 11.8 Å apart. There, at one mean-value k-point, away from Γ, VASP relaxed 16 defect structures with PBEsol, and then, with r²SCAN+rVV10, the best at each charge that the defect held. A relaxation stops, often at its first step in the second functional, once it is predicted to gain under 4 meV more in the first or 8 meV in the second, and that gain is counted. One that runs out of steps may have up to 50 meV left. The size correction (after Kumagai and Oba) uses a static permittivity of 10.4 to 13.3 by axis.", "Only its likeliest places were calculated, so a lower one may have been missed. Only the nearest neighbours are listed, so longer bonds may be left out.", "The remaining notes are on the crystal's structure and ground state.", "The gap in r²SCAN+rVV10 is typically 20 to 30% too narrow, by our tests.", "With spin–orbit coupling a gap in r²SCAN+rVV10 is usually too narrow, so it needn't be nearer the real one than the gap without."], "structure": {"cell": {"a": 7.405, "b": 13.027, "c": 7.349, "beta": 106.73}, "sites": [["In", "4a", 0, 0.2481, 0], ["Al", "4a", 0.0296, 0.4167, 0.5079], ["Te", "4a", 0.3629, 0.0712, 0.6335], ["Te", "4a", 0.3873, 0.4259, 0.6466], ["Te", "4a", 0.4001, 0.2603, 0.0996]], "relaxed_in": "r²SCAN+rVV10", "starting_structure": "a calculated one, made by putting other elements into a structure from the Materials Project or the Crystallography Open Database and relaxing it with the learned potential PET-OMat"}, "values": {"host_band_gap_eV": 1.6, "stable_charges": [2, 0, -2], "further_charges_may_be_stable": true, "transition_levels": [{"charges": "+2/0", "above_valence_band_eV": 0.25, "below_conduction_band_eV": 1.36}, {"charges": "0/-2", "above_valence_band_eV": 1.58, "below_conduction_band_eV": 0.02}]}, "ground_state": {"method": "r²SCAN+rVV10", "program": "our DFT code", "energy_above_hull_meV_per_atom": 0, "magnetic_order": "none"}, "notes_on_the_results": {"notes": ["VASP then ran HSE06 on five of the defect's structures and on the perfect cell, with the atoms held. Those are the states that were stable in r²SCAN or might become so, and the hybrid hasn't tested any other charge. The valence-band top is the perfect cell's highest level, moved by r²SCAN's step from its k-point to the true top, and the gap of 1.6 eV is HSE06's by our DFT code. These values leave out spin–orbit coupling, which narrows the ground state's gap by 0.14 eV.", "As the Fermi level rises through the gap, the defect's charge goes from +2 to 0, then −2. (+2/0) lies 0.25 eV above the valence-band top and 1.36 eV below the conduction-band bottom. It takes more than one electron at once, but there the charge +1 lies 0.05 eV higher, so near that a negative U isn't shown. (0/−2) lies 1.58 eV above the valence-band top and 0.02 eV below the conduction-band bottom. It takes more than one electron at once (negative U), and there the charge −1 lies 0.18 eV higher.", "Counting from the valence-band top, the study from r²SCAN+rVV10's energies, in the same gap, has (+2/+1) at 0.11 eV; (+1/0) at 0.23 eV; (0/−2) at 1.55 eV.", "At a charge of −2, it has 1 Al at 2.68 Å and 2 In at 2.74 to 2.77 Å, and one Te atom has moved 1.3 Å away from it. At a charge of 0, it has 1 Al at 2.69 Å, 2 Te at 2.96 Å and 1 In at 3.36 Å, and 2 Te atoms have moved 0.9 to 1.0 Å away from it. At a charge of +2, it has 4 Te at 2.90 to 3.11 Å and 1 Al at 3.50 Å, and 2 Te atoms have moved 1.0 to 1.1 Å off their sites.", "At a charge of +2 at least one starting structure didn't settle, or rearranged the whole cell, and is left out. That near the valence-band top, and at so high a charge, (+2/0) may not lie in the gap at all, given the error of the correction for the cell's size. That near the conduction-band bottom, and at so high a charge, (0/−2) may not lie in the gap at all, given the error of the correction for the cell's size."], "on_the_method": {"known_error": "This sort of defect wasn't checked systematically, but donors' levels deeper than 0.1 eV were 0.3 eV from measured ones on average, and anion vacancies' 0.5 eV."}}, "run_times": {"this_property": ["Our DFT code, r²SCAN single point, 2 runs (10 atoms): 8 s (3×3×3 k-mesh) and 29 s (5×5×5 k-mesh) on 4 vCPUs (Intel Xeon 6975P-C).", "Our DFT code, r²SCAN single point with band energies, 2 runs (10 atoms, 3×3×3 k-mesh): 10 s (bands at 26 k-points) and 93 s (bands at 79 k-points) on 4 vCPUs (AMD EPYC).", "Our DFT code, r²SCAN single point with band energies (10 atoms, 3×3×3 k-mesh, bands at 17 k-points): 6 s on 16 vCPUs (Intel Xeon).", "Our DFT code, HSE06 single point with band energies (10 atoms, 45 k-points, bands at 4 k-points): 2.6 min on 16 vCPUs (AMD EPYC).", "Our DFT code, r²SCAN single point with band energies (10 atoms, 4×4×4 k-mesh, bands at 4 k-points): 19 s on 4 vCPUs (AMD EPYC).", "Our DFT code, r²SCAN DFPT Γ-point phonons, permittivity and Born charges with their ground state (10 atoms, 45 k-points, 5×5×5 k-mesh for the density and further k-points of its own for the field's response): 2.6 min on 16 vCPUs (AMD EPYC).", "pydefect, finite-size charge corrections, 19 runs: 2 to 3 s each on 4 vCPUs (AMD EPYC), summing to 56 s.", "Its runs, timed or not, include those on the perfect crystal, and the semilocal search for the defect's structures."]}}